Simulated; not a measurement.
{"formula": "CsAuBr2Cl6", "space_group": "P1", "property": "Mössbauer parameters", "of": {"nucleus": "197Au"}, "method": {"name": "r²SCAN+rVV10", "program": "dft", "known_error": "Those of linear gold(I) were 11 to 38% too small, and those of square-planar gold(III) up to 1.9 mm/s off, most of all where the measured one is near zero."}, "notes": ["Spin–orbit coupling is left out, which can move the gradients at and beside Au. In our tests it moved some heavy elements' by next to nothing, and Bi's in Bi₂Se₃ by over half.", "The remaining notes are on the crystal's structure and ground state.", "In our tests on compounds of Rh, Ir, Pd, Pt or Au with oxygen or a halogen, the gap in r²SCAN+rVV10 was typically 30 to 50% narrower than HSE06's, which may itself be too wide."], "caution": "The crystal's structure or ground state is in some doubt; see the notes after the results.", "structure": {"cell": {"a": 7.313, "b": 7.45, "c": 7.222, "alpha": 64.86, "beta": 60.95, "gamma": 83.02}, "sites": [["Cs", "1a", 0, 0, 0], ["Au", "1a", 0.6429, 0.2509, 0.4864], ["Br", "1a", 0.4154, 0.7807, 0.2041], ["Br", "1a", 0.8846, 0.5252, 0.7441], ["Cl", "1a", 0.3662, 0.3816, 0.4188], ["Cl", "1a", 0.4375, 0.1138, 0.0397], ["Cl", "1a", 0.5359, 0.9546, 0.527], ["Cl", "1a", 0.7141, 0.5455, 0.4868], ["Cl", "1a", 1.059, 0.5264, -0.0729], ["Cl", "1a", 0.9337, 0.1192, 0.5129]], "relaxed_in": "r²SCAN+rVV10", "starting_structure": "a calculated one from the Alexandria database"}, "values": {"sites": {"Au": {"isomer_shift_mm_per_s": null, "quadrupole_splitting_mm_per_s": -0.25, "Vzz_1e21_V_per_m2": -2.23, "asymmetry": 0.66, "Vzz_axis": "at 79° to its shortest bond (to Cl)"}}}, "ground_state": {"method": "r²SCAN+rVV10", "program": "dft", "energy_above_hull_meV_per_atom": 33, "magnetic_order": "none"}, "notes_on_the_results": {"notes": ["The parameters are for atoms at rest. Velocities are for the γ ray of 77.3 keV. The splitting has the sign of eQVzz, for the ground level's tabulated quadrupole moment Q of +547 mb (Stone, IAEA, INDC(NDS)-0833, 2021).", "At Au the isomer shift comes out as +0.47 mm/s.", "By Löwdin's projections in the DFT code, Au's d orbitals hold 9.24 electrons, and dxy + dx²−y² − (dxz + dyz)/2 − dz² is −0.46, with z along the axis of Vzz. These counts move charge from anions to cations, so they compare only between sites with like neighbours, and to about 0.03 electron. A positive imbalance makes Vzz more positive, but uneven p orbitals, which aren't counted, often outweigh it.", "The isomer shift is against a source in Pt, from the density at the nucleus by a straight line that is fitted to the measured shifts of 12 sites. It misses those by nearly a fifth of their range, so the shift isn't given as a value.", "The remaining notes are on the crystal's structure and ground state.", "The crystal's relaxation moved far from the starting structure."]}, "run_times": {"this_property": ["r²SCAN+rVV10 single point with electric field gradients (10 atoms, 5×5×5 k-mesh): 32 s on 4 vCPUs (Intel Xeon).", "r²SCAN+rVV10 single point (10 atoms, 5×5×5 k-mesh): 40 s on 16 vCPUs (Intel Xeon).", "Together these used 13 vCPU-minutes."]}}